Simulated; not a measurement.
{"reaction": "[Sn(OtBu)2]2 → 2 Sn(OtBu)2", "what": "Splitting the dimer of bis(tert-butoxo)tin, in the gas", "ligands": {"OtBu": "tert-butoxo"}, "about": "Each species is calculated as one uncharged molecule in vacuum, in its lowest form found, whatever its form in a real solid, liquid or vapour. Molecules are chosen to fill series, and some have never been made.", "series": ["Splitting the dimer of M(OtBu)2, in the gas", "Splitting the dimer of SnZ2, in the gas"], "method": {"program": "The DFT code, in Gaussian basis sets, with all electrons and scalar relativity (X2C).", "structures": "Shapes, conformers and spins were searched with the learned potential OrbMol-v2. The lowest few of each spin were then relaxed in PBE0-D3(BJ), which also gave the harmonic vibrations. That used x2c-TZVPPall on C and H, and the energies' basis on other atoms.", "energies": "Single points on those structures, each with a search for lower electronic states, in x2c-TZVPPall (quadruple zeta from K on) with added diffuse functions, and with no counterpoise correction. Open shells are unrestricted, and so is a singlet where that lowers it. Each species has the spin that is lowest in ωB97M-V, which is the main method. ωB97M(2) is a double hybrid.", "thermal_terms": "An ideal gas at 1 bar, of rigid rotors with PBE0-D3(BJ)'s unscaled harmonic vibrations. The entropy of modes under about 100 cm⁻¹ is damped by Grimme's formula. Only one conformer counts, so entropies and free energies of floppy molecules are rough. All the methods share these terms, and the spin–orbit shift.", "charges_and_bond_orders": "Intrinsic charges and spin populations come from the DFT code's own form of intrinsic atomic orbitals, and bond orders are Wiberg–Mayer indices in similar orbitals.", "spin_orbit_coupling": "Its shift is that of self-consistent two-component PBE0, in a triple-zeta basis with spin–orbit core potentials on heavy atoms. A light degenerate radical has its first-order lowering instead, and a free F, Cl or Br atom has its hydride's shift plus that lowering (an atom's from the DFT code's built-in PBE atom)."}, "check_against_measurements": "This reaction counts as unchecked, as the check had too few cases like it. On 20 measured enthalpies of splitting dimers (halides of Li, Na, K, Al, Ga, In, Sn and Fe, and Al2Me6), ωB97M-V is off by a mean of 5 kJ/mol (3.1%), and passes the marks that were set beforehand.", "check_of_the_search": "Of 139 random reactions that were searched again, with 2.5 times the effort and other random starts, 0 of 263 species and 2 of 32 saddles came out over 4 kJ/mol lower. The largest fall in a barrier was 41 kJ/mol (13%). The reaction enthalpies moved by a mean of 0.1 kJ/mol (0.04%). That leaves out 1 whose repeat hadn't ended.", "products_less_reactants": {"enthalpy_at_298_K_kJ_per_mol": {"ωB97M-V": 176.7, "PBE0-D3(BJ)": 159.2, "r²SCAN-D4": 165.1, "ωB97M(2)": 168.4}, "agreement": "The 4 values agree on its sign. They span 17 kJ/mol, or 10% of ωB97M-V's.", "its_parts_kJ_per_mol": {"ωB97M-V electronic energy": 181.5, "spin–orbit shift": -0.2, "PBE0-D3(BJ) zero-point energy": -3.7, "heating to 298 K": -0.8}, "PBE0-D3(BJ)_entropy_at_298_K_J_per_mol_K": 220, "ωB97M-V_Gibbs_energy_at_1_bar_kJ_per_mol": {"298 K": 111, "500 K": 65, "700 K": 19}, "D3(BJ)_dispersion's_part_of_PBE0's_value_kJ_per_mol": 35.5}, "ceilings_on_the_rate": {"method": "A rough ceiling, as no path was searched: the equilibrium constant, times the rate at which the two products would rejoin if every collision of hard spheres 5 Å across did so, and at most kT/h. A barrier to rejoining, a change of spin or the need to line up makes the real rate lower, perhaps by powers of ten. It's the forward rate alone, in the high-pressure limit, so a small molecule at a reactor's pressure can be far slower, and a surface far faster. The rates aren't checked against measurements, and an error of 10 kJ/mol changes one 8-fold at 300 °C. The methods share their entropies, whose error can be tenfold too, and isn't in the spread.", "200 °C": {"log10_of_the_rate_per_s": {"ωB97M-V": 1.4, "PBE0-D3(BJ)": 3.3, "r²SCAN-D4": 2.7, "ωB97M(2)": 2.3}, "spread_across_methods_in_powers_of_ten": 1.9, "in_ωB97M-V": {"set_by": "the products' parting", "ΔH_kJ_per_mol": 174, "log10_of_the_prefactor_of_exp(−ΔH/RT)_per_s": 20.6}}, "300 °C": {"log10_of_the_rate_per_s": {"ωB97M-V": 4.8, "PBE0-D3(BJ)": 6.4, "r²SCAN-D4": 5.8, "ωB97M(2)": 5.5}, "spread_across_methods_in_powers_of_ten": 1.6, "in_ωB97M-V": {"set_by": "the products' parting", "ΔH_kJ_per_mol": 172, "log10_of_the_prefactor_of_exp(−ΔH/RT)_per_s": 20.5}}, "400 °C": {"log10_of_the_rate_per_s": {"ωB97M-V": 7.2, "PBE0-D3(BJ)": 8.5, "r²SCAN-D4": 8.1, "ωB97M(2)": 7.8}, "spread_across_methods_in_powers_of_ten": 1.4, "in_ωB97M-V": {"set_by": "the products' parting", "ΔH_kJ_per_mol": 171, "log10_of_the_prefactor_of_exp(−ΔH/RT)_per_s": 20.4}}}, "species": [{"species": "[Sn(OtBu)2]2", "name": "bis(tert-butoxo)tin dimer", "formula": "C16H36O4Sn2", "spin": "singlet", "starts_relaxed": {"by the learned potential": 80, "by DFT, until clearly higher": 3}, "in_PBE0-D3(BJ)": {"bonds_to_the_centre": [{"ligand": "OtBu", "count": 2, "distances_Å": {"Sn–O": 2.014}, "bond_order": 0.72, "relaxed_force_constant_N_per_m": 234, "ligand's_intrinsic_charge_e": -0.51}, {"ligand": "OtBu", "count": 2, "binds": "bridging", "distances_Å": {"Sn–O": [2.148, 2.16]}, "sum_of_those_bonds'_orders": 0.97, "ligand's_intrinsic_charge_e": -0.38}], "angles_degrees": {"O–Sn–O": [73, 89, 92]}, "distance_between_the_centres_Å": 3.465, "bond_order_between_the_centres": 0.05, "centre's_charge_e": {"intrinsic": 0.89, "Bader": 1.36}, "dipole_moment_D": 0.02, "highest_filled_level_eV": -5.94, "orbital_gap_eV": 5.09, "zero_point_energy_kJ_per_mol": 1318.3, "entropy_at_298_K_J_per_mol_K": 807, "strongest_harmonic_infrared_bands_[cm⁻¹,km/mol]": [[599, 191], [945, 250], [993, 303], [1212, 207], [1227, 385]], "atoms_Å": "Sn 0.000 0.000 0.000; C -2.111 -2.731 0.444; C -1.501 -2.516 -0.939; C -0.249 -3.377 -1.090; C -2.517 -2.897 -2.009; O -1.189 -1.157 -1.142; H -2.991 -2.098 0.567; H -2.409 -3.771 0.593; H -1.391 -2.477 1.228; H 0.195 -3.222 -2.076; H 0.494 -3.114 -0.332; H -0.477 -4.440 -0.981; H -3.405 -2.269 -1.917; H -2.091 -2.738 -3.001; H -2.816 -3.944 -1.922; C -3.129 3.174 0.549; C -2.163 2.099 1.026; C -1.222 2.667 2.079; C -2.945 0.915 1.573; O -1.400 1.642 -0.098; H -3.768 3.502 1.371; H -2.588 4.051 0.187; H -3.768 2.792 -0.249; H -0.610 3.453 1.638; H -0.556 1.888 2.459; H -1.785 3.070 2.923; H -3.574 0.482 0.794; H -2.270 0.137 1.939; H -3.576 1.222 2.409; Sn -0.883 2.809 -1.826; C 1.271 5.516 -2.222; C 0.647 5.293 -0.846; C -0.593 6.170 -0.692; C 1.661 5.644 0.237; O 0.314 3.937 -0.663; H 2.142 4.871 -2.346; H 1.586 6.553 -2.355; H 0.553 5.282 -3.014; H -1.048 6.008 0.287; H -1.333 5.928 -1.461; H -0.349 7.231 -0.785; H 2.540 5.005 0.143; H 1.224 5.479 1.224; H 1.976 6.688 0.166; C 2.028 1.874 -3.436; C 1.253 0.693 -2.871; C 2.224 -0.378 -2.398; C 0.298 0.118 -3.908; O 0.502 1.156 -1.741; H 2.647 1.561 -4.278; H 2.667 2.310 -2.668; H 1.348 2.650 -3.798; H 2.873 0.010 -1.611; H 1.688 -1.253 -2.022; H 2.853 -0.712 -3.226; H -0.373 0.895 -4.283; H -0.308 -0.666 -3.455; H 0.850 -0.290 -4.758"}}, {"species": "Sn(OtBu)2", "name": "bis(tert-butoxo)tin", "formula": "C8H18O2Sn", "spin": "singlet", "spins_tried": ["singlet", "triplet"], "starts_relaxed": {"by the learned potential": 38, "by DFT, until clearly higher": 3}, "in_PBE0-D3(BJ)": {"bonds_to_the_centre": [{"ligand": "OtBu", "count": 1, "distances_Å": {"Sn–O": 1.991}, "bond_order": 0.81, "relaxed_force_constant_N_per_m": 266, "ligand's_intrinsic_charge_e": -0.47}, {"ligand": "OtBu", "count": 1, "distances_Å": {"Sn–O": 1.964}, "bond_order": 0.88, "relaxed_force_constant_N_per_m": 298, "ligand's_intrinsic_charge_e": -0.46}], "angles_degrees": {"O–Sn–O": [97]}, "centre's_charge_e": {"intrinsic": 0.92, "Bader": 1.3}, "dipole_moment_D": 1.91, "highest_filled_level_eV": -6.96, "orbital_gap_eV": 5.1, "zero_point_energy_kJ_per_mol": 657.3, "entropy_at_298_K_J_per_mol_K": 514, "strongest_harmonic_infrared_bands_[cm⁻¹,km/mol]": [[991, 274], [1215, 226], [1229, 114], [3046, 113], [3129, 158]], "atoms_Å": "Sn 0.000 0.000 0.000; C 2.075 2.959 -1.788; C 0.782 2.846 -0.990; C -0.239 3.855 -1.500; C 1.061 3.093 0.488; O 0.246 1.559 -1.215; H 2.511 3.956 -1.699; H 2.805 2.229 -1.431; H 1.880 2.758 -2.843; H -0.455 3.666 -2.553; H 0.129 4.878 -1.398; H -1.171 3.765 -0.939; H 0.145 2.996 1.077; H 1.455 4.098 0.648; H 1.798 2.382 0.872; C -1.734 -2.470 -3.084; C -1.141 -1.118 -2.711; C -2.172 -0.016 -2.918; C 0.106 -0.843 -3.541; O -0.796 -1.200 -1.335; H -2.613 -2.676 -2.471; H -2.029 -2.491 -4.135; H -1.003 -3.261 -2.912; H -2.494 0.025 -3.961; H -3.050 -0.206 -2.297; H -1.748 0.952 -2.647; H 0.533 0.123 -3.269; H 0.850 -1.623 -3.364; H -0.131 -0.832 -4.607"}}], "notes_on_the_results": {"remarks": ["The dimer is bridged by 2 OtBu."]}, "run_times": ["search over shapes, conformers and spins, with the learned potential OrbMol-v2, 2 runs (29 to 58 atoms): 362 to 1,474 s each on 4 vCPUs (AMD EPYC).", "PBE0-D3(BJ) relaxations and vibrations, in the DFT code (58 atoms): 1,298 s on 32 vCPUs (Intel Xeon).", "single points in four functionals, with PBE0's charges and bond orders, in the DFT code (58 atoms): 938 s on 32 vCPUs (Intel Xeon).", "PBE0-D3(BJ) relaxations and vibrations, in the DFT code (29 atoms): 363 s on 16 vCPUs (AMD EPYC).", "single points in four functionals, with PBE0's charges and bond orders, in the DFT code (29 atoms): 155 s on 16 vCPUs (AMD EPYC).", "PBE0 single points without and with spin–orbit coupling, in the DFT code (58 atoms): 40 s on 32 vCPUs (AMD EPYC).", "PBE0 single points without and with spin–orbit coupling, in the DFT code (29 atoms): 39 s on 8 vCPUs (AMD EPYC)."]}